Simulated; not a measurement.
{"formula": "Cm2(C2O4)3·6H2O", "space_group": "P-1", "property": "relaxed structure and formation energy", "method": {"name": "r²SCAN+rVV10", "program": "dft", "known_error": "On molecular and organic crystals with hydrogen in our tests, none with a Hubbard U, it put 14 formation energies 0.1 eV per atom below their measured enthalpies, and made volumes 5% too small, on average."}, "notes": ["DFT took every step of the relaxation. No distortion of lower symmetry was looked for, except any that an order of spins or orbitals brings, so the crystal may be unstable against one.", "The values with spin–orbit coupling rest on a further run, with no atom moved and the spins started along c. All the others leave it out. With Pa to Cm we haven't tested the coupling's effect on the formation energy against measurement, and it can differ much between functionals and between programs.", "The hull is built from a list of measured and predicted phases of these elements, in the same method. Most of those were relaxed by a learned potential and then loosely by DFT, which in a few left the potential's cell as it was.", "The formula unit of a net moment is CmH₆C₃O₉.", "In our tests the cohesive energies of Th to Cm missed by up to 1 eV per atom.", "The density takes Cm's mass number as 247.", "The formation energy leaves out zero-point energy, which matters with so much hydrogen.", "A label such as H1 counts that element's sites, in the structure's order.", "Our list of phases has no other structure of this formula, so none was compared.", "Nearly all the compounds of Cm from which the hull is built are copies of like elements' compounds, so a missing competing phase is likelier than usual.", "Curium has no stable isotope, so this crystal is radioactive.", "The gap in r²SCAN+rVV10 is typically 20 to 30% too narrow, by our tests.", "With spin–orbit coupling a gap in r²SCAN+rVV10 is usually too narrow, so it needn't be nearer the real one than the gap without.", "r²SCAN+rVV10 can choose the wrong magnetic order, or give one to a crystal that really has none."], "caution": "Some of these results are doubtful; see the notes after them.", "structure": {"cell": {"a": 5.962, "b": 7.454, "c": 8.784, "alpha": 98.02, "beta": 99.66, "gamma": 96.1}, "sites": [["Cm", "2i", 0.0096, 0.3134, 0.2935], ["H", "2i", 0.0401, 0.3633, 0.8781], ["H", "2i", 0.2112, 0.6865, 0.2165], ["H", "2i", 0.3556, 0.7446, 0.0082], ["H", "2i", 0.3838, 0.9619, 0.287], ["H", "2i", 0.4157, 0.0932, 0.7971], ["H", "2i", 0.4568, 0.6453, 0.8686], ["C", "2i", 0.0822, 0.0656, 0.9678], ["C", "2i", 0.1215, 0.9814, 0.4869], ["C", "2i", 0.4458, 0.5252, 0.5722], ["O", "2i", 0.0647, 0.6113, 0.2113], ["O", "2i", 0.1328, 0.2263, 0.0405], ["O", "2i", 0.15, 0.0026, 0.8465], ["O", "2i", 0.2023, 0.8528, 0.5443], ["O", "2i", 0.2194, 0.0848, 0.4091], ["O", "2i", 0.2306, 0.4892, 0.5551], ["O", "2i", 0.3167, 0.6578, 0.9109], ["O", "2i", 0.4218, 0.8733, 0.2047], ["O", "2i", 0.4206, 0.4023, 0.3046]], "relaxed_in": "r²SCAN+rVV10", "before_relaxation": {"source": "a guess, made by putting other elements into another crystal's structure, with its cell estimated from like compounds, by learned potentials and a fit to DFT's volumes", "space_group": "P-1", "cell": {"a": 6.046, "b": 7.683, "c": 8.872, "alpha": 99.16, "beta": 98.17, "gamma": 97.71}, "sites": [["Cm", "2i", 0.0099, 0.3062, 0.2959], ["H", "2i", 0.0456, 0.3711, 0.8603], ["H", "2i", 0.2076, 0.6818, 0.2221], ["H", "2i", 0.3516, 0.7494, 0.0043], ["H", "2i", 0.3765, 0.9525, 0.284], ["H", "2i", 0.4208, 0.1137, 0.7894], ["H", "2i", 0.4496, 0.6589, 0.8569], ["C", "2i", 0.0783, 0.0668, 0.9673], ["C", "2i", 0.1192, 0.9831, 0.4865], ["C", "2i", 0.4445, 0.5293, 0.5706], ["O", "2i", 0.0645, 0.6027, 0.2202], ["O", "2i", 0.1254, 0.2249, 0.0416], ["O", "2i", 0.1464, 0.0094, 0.8443], ["O", "2i", 0.1964, 0.8608, 0.5444], ["O", "2i", 0.2189, 0.0818, 0.407], ["O", "2i", 0.2312, 0.4995, 0.552], ["O", "2i", 0.3123, 0.6719, 0.9022], ["O", "2i", 0.416, 0.8572, 0.209], ["O", "2i", 0.4246, 0.3979, 0.3069]]}}, "values": {"formation_energy_eV_per_atom": -1.51, "energy_above_hull_meV_per_atom": 27, "cohesive_energy_eV_per_atom": 5.03, "band_gap_eV": 3.36, "gap_is_direct": false, "least_direct_gap_eV": 3.46, "density_g_per_cm3": 3.81, "volume_Å3_per_atom": 9.94, "magnetic_order": "antiferromagnetic", "kind_of_order_is_decided_in_this_method": false, "net_moment_μB_per_formula_unit": 0.0, "formation_energy_with_spin_orbit_eV_per_atom": -1.504, "band_gap_with_spin_orbit_eV": 2.84, "dimensions_of_bonding": 3, "is_polar": false, "nearest_neighbours_Å": {"H–O": 0.97, "C–O": 1.25, "Cm–O": 2.43}, "neighbours": {"Cm": "9 O at 2.43 to 2.55 Å", "H1, H2, H3, H4, H5 and H6": "1 O at 0.97 to 0.98 Å, facing 1 O at 1.79 to 1.91 Å (O–H···O 146 to 171°)", "C1, C2 and C3": "2 O at 1.25 to 1.26 Å (126° apart) and 1 C at 1.54 to 1.55 Å", "O1 and O7": "2 H at 0.97 to 0.98 Å (107 to 108° apart) and 1 Cm at 2.44 to 2.47 Å", "O2, O3, O4, O5 and O9": "1 C at 1.25 to 1.26 Å and 1 Cm at 2.43 to 2.51 Å", "O6": "1 C at 1.26 Å and 2 Cm at 2.55 Å", "O8": "2 H at 0.98 Å (106° apart)"}, "lowest_mixture_of_other_formulas": [{"formula": "H2O", "space_group": "R-3", "share_of_atoms": 0.395, "formation_energy_eV_per_atom": -1.067, "structure_is_from": "the Materials Project"}, {"formula": "Cm(CO3)(OH)", "space_group": "P2_12_12_1", "share_of_atoms": 0.368, "formation_energy_eV_per_atom": -2.285, "structure_is_by_analogy": true}, {"formula": "CO2", "space_group": "Pa-3", "share_of_atoms": 0.197, "formation_energy_eV_per_atom": -1.384, "structure_is_from": "the Materials Project"}, {"formula": "C", "share_of_atoms": 0.04}], "energy_above_that_mixture_meV_per_atom": 27}, "notes_on_the_results": {"notes": ["The lowest orders that were compared lie within 1 meV per magnetic atom of each other, so in this method the crystal would order only below about 10 K, if at all, unless other pairs of spins couple more strongly.", "Through its 9 O, Cm shares an edge with 1 Cm. That count leaves out C.", "The formation energy is relative to antiferromagnetic distorted double hcp Cm, H₂ molecules, graphite and O₂ molecules.", "The relaxed crystal is itself among the listed phases, one built by analogy with a form of NdH₆C₃O₉.", "The magnetic order is undecided, since the lowest states are too close to rank with confidence.", "The gap depends on the order: in r²SCAN+rVV10 and on the same k-points, another state, with a net moment of 7.0 μB per formula unit, has a gap that is 0.10 eV narrower.", "The band gap is indirect, from the zone-boundary point k = (0.5, 0, −0.5) to the zone-boundary point k = (0, 0.5, 0). The least direct gap lies at the zone-boundary point k = (0, 0.5, −0.5). Here k is in the reciprocal axes of the conventional cell."]}, "run_times": {"relaxation_and_ground_state": ["r²SCAN+rVV10 single point, 22 runs (spin-polarised): from 22 s (38 atoms, 24 k-points, light settings) to 85 s (76 atoms, 12 k-points, light settings) on 16 vCPUs (Intel Xeon), summing to 15 min.", "r²SCAN+rVV10 relaxation, 3 runs (38 atoms, spin-polarised): from 2.1 min (112 k-points, 2 steps) to 7.0 min (24 k-points, 18 steps) on 16 vCPUs (Intel Xeon), summing to 13 min.", "r²SCAN+rVV10 single point with band energies, 4 runs (38 atoms, spin-polarised): from 57 s (16 k-points, bands at 13 k-points) to 4.7 min (112 k-points, bands at 105 k-points) on 16 vCPUs (Intel Xeon), summing to 12 min.", "r²SCAN+rVV10+SOC single point with band energies, 2 runs (38 atoms, 16 k-points): 4.8 min (bands at 13 k-points) and 73 min (with a search for the band edges over many further k-points) on 16 vCPUs (Intel Xeon).", "Together these used 31 vCPU-hours."]}}